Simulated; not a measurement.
{"formula": "AgBi2TaO6", "space_group": "P2_1/c", "property": "phonon spectrum", "method": {"name": "harmonic phonons by finite displacements in r²SCAN", "program": "Our DFT code for the forces and phonopy 4.13 for the interpolation, with our own scripts for the force constants and sums", "known_error": "In our tests of r²SCAN, 11 of 136 crystals with a measured structure had an imaginary mode, and in 7 crystals whose lowest mode was at 20i to 73i cm⁻¹, VASP's lay within 9 cm⁻¹ of it."}, "notes": ["The force constants are from frozen waves at 8 distinct wavevectors, on a superlattice that is at least 10 Å across.", "The LO–TO splitting is from Born charges and ε∞ found by perturbation theory in our DFT code with r²SCAN.", "The zone's boundary is listed only where a wave doubles the cell.", "The dispersion's lines are in the reciprocal axes of the conventional cell, and run from Γ up to the wave that doubles the primitive cell. A point with * is interpolated, which is least sure for the lowest branches, and can make a real mode imaginary. At ζ = 0 the longitudinal modes have their shift for that direction.", "A negative frequency is an imaginary one.", "Wavevectors q are in the reciprocal axes of the conventional cell.", "The vibrations are calculated without spin–orbit coupling, which can shift them with such heavy atoms.", "The remaining notes are on the crystal's structure and ground state.", "r²SCAN puts Cu's and Ag's filled d levels too high, so such a compound's gap is typically 0.8 to 1.5 eV too narrow, and can close.", "With spin–orbit coupling a gap in r²SCAN is usually too narrow, so it needn't be nearer the real one than the gap without."], "caution": "Some of these results are doubtful; see the notes after them.", "values": {"has_imaginary_modes": true, "most_imaginary_frequency_cm-1": -25, "most_imaginary_at": "q = (1/2, 0, 0)", "highest_frequency_cm-1": 812, "optical_frequencies_at_gamma_cm-1": [26, 45, 47, 55, 59, 60, 64, 70, 73, 76, 91, 102, 110, 112, 113, 116, 132, 133, 140, 152, 159, 183, 183, 200, 200, 212, 213, 228, 235, 244, 246, 252, 253, 269, 294, 319, 329, 345, 368, 387, 392, 392, 428, 429, 458, 467, 484, 508, 508, 524, 525, 560, 620, 625, 667, 795, 809], "frequencies_at_zone_boundary_cm-1": {"q = (1/2, 0, 0)": [-25, 45, 46, 46, 49, 50, 60, 60, 61, 62, 69, 71, 75, 81, 100, 102, 115, 127, 129, 140, 143, 144, 150, 158, 170, 179, 191, 198, 205, 219, 223, 235, 237, 240, 276, 278, 287, 294, 322, 328, 335, 345, 394, 397, 403, 442, 463, 468, 475, 485, 489, 517, 534, 553, 598, 619, 652, 691, 798, 799], "q = (1/2, 1/2, 1/2)": [24, 24, 46, 46, 54, 54, 63, 63, 68, 68, 74, 74, 94, 94, 95, 95, 104, 104, 127, 127, 133, 133, 172, 172, 188, 188, 191, 191, 213, 213, 228, 228, 235, 235, 249, 249, 295, 295, 332, 332, 345, 345, 379, 379, 442, 442, 470, 470, 479, 479, 505, 505, 541, 541, 604, 604, 640, 640, 806, 806], "q = (0, 0, 1/2)": [35, 35, 39, 39, 51, 51, 63, 63, 74, 74, 77, 77, 85, 85, 100, 100, 109, 109, 124, 124, 146, 146, 167, 167, 189, 189, 204, 204, 210, 210, 232, 232, 247, 247, 261, 261, 298, 298, 338, 338, 364, 364, 382, 382, 418, 418, 451, 451, 486, 486, 516, 516, 526, 526, 594, 594, 705, 705, 803, 803], "q = (0, 1/2, 1/2)": [36, 36, 48, 48, 54, 54, 58, 58, 64, 64, 72, 72, 89, 89, 101, 101, 115, 115, 121, 121, 141, 141, 170, 170, 180, 180, 198, 198, 200, 200, 225, 225, 242, 242, 247, 247, 277, 277, 326, 326, 341, 341, 392, 392, 438, 438, 461, 461, 466, 466, 525, 525, 526, 526, 611, 611, 639, 639, 808, 808], "q = (1/2, 1/2, 0)": [39, 39, 56, 56, 61, 61, 64, 64, 68, 68, 74, 74, 83, 83, 103, 103, 110, 110, 131, 131, 134, 134, 170, 170, 192, 192, 197, 197, 204, 204, 227, 227, 241, 241, 265, 265, 286, 286, 317, 317, 346, 346, 380, 380, 440, 440, 474, 474, 484, 484, 499, 499, 543, 543, 604, 604, 638, 638, 806, 806], "q = (0, 1/2, 0)": [40, 40, 48, 48, 57, 57, 60, 60, 71, 71, 78, 78, 82, 82, 96, 96, 121, 121, 122, 122, 138, 138, 175, 175, 191, 191, 201, 201, 216, 216, 220, 220, 237, 237, 248, 248, 263, 263, 327, 327, 343, 343, 392, 392, 445, 445, 449, 449, 477, 477, 521, 521, 529, 529, 599, 599, 648, 648, 809, 809], "q = (1/2, 0, 1/2)": [40, 40, 45, 45, 60, 60, 60, 60, 64, 64, 78, 78, 95, 95, 98, 98, 120, 120, 131, 131, 150, 150, 156, 156, 168, 168, 196, 196, 216, 216, 233, 233, 256, 256, 261, 261, 287, 287, 318, 318, 353, 353, 379, 379, 428, 428, 463, 463, 486, 486, 513, 513, 543, 543, 617, 617, 651, 651, 801, 801]}, "dispersion_cm-1": {"(ζ, 0, 0)": {"ζ = 0": [0, 0, 0, 45, 47, 55, 58, 59, 60, 64, 73, 74, 76, 91, 102, 111, 112, 113, 116, 132, 133, 152, 159, 175, 183, 183, 200, 206, 212, 220, 228, 242, 244, 252, 253, 269, 294, 310, 329, 345, 368, 387, 392, 392, 409, 428, 429, 467, 484, 497, 508, 508, 525, 547, 560, 625, 667, 695, 795, 809], "ζ = 1/4*": [26, 31, 46, 46, 54, 60, 63, 64, 64, 67, 75, 79, 79, 87, 92, 110, 112, 113, 122, 136, 138, 149, 164, 168, 178, 192, 201, 206, 212, 218, 220, 224, 252, 257, 261, 264, 276, 300, 326, 329, 347, 367, 369, 400, 430, 432, 451, 460, 488, 490, 498, 506, 533, 540, 588, 620, 663, 692, 798, 804], "ζ = 1/2": [-25, 45, 46, 46, 49, 50, 60, 60, 61, 62, 69, 71, 75, 81, 100, 102, 115, 127, 129, 140, 143, 144, 150, 158, 170, 179, 191, 198, 205, 219, 223, 235, 237, 240, 276, 278, 287, 294, 322, 328, 335, 345, 394, 397, 403, 442, 463, 468, 475, 485, 489, 517, 534, 553, 598, 619, 652, 691, 798, 799]}, "(0, ζ, 0)": {"ζ = 0": [0, 0, 0, 26, 46, 47, 57, 59, 64, 64, 70, 73, 81, 91, 106, 110, 113, 116, 127, 132, 133, 140, 152, 159, 183, 184, 200, 200, 212, 213, 228, 235, 244, 246, 253, 269, 269, 319, 320, 329, 345, 376, 387, 392, 428, 429, 431, 458, 467, 491, 508, 524, 525, 560, 568, 620, 625, 746, 795, 809], "ζ = 1/4*": [28, 31, 36, 43, 50, 56, 56, 63, 65, 66, 71, 76, 77, 90, 98, 105, 108, 126, 127, 132, 136, 145, 157, 164, 187, 192, 193, 205, 207, 212, 224, 239, 240, 247, 250, 255, 258, 303, 314, 343, 343, 345, 386, 392, 436, 439, 446, 453, 470, 483, 516, 523, 526, 540, 590, 606, 633, 698, 807, 811], "ζ = 1/2": [40, 40, 48, 48, 57, 57, 60, 60, 71, 71, 78, 78, 82, 82, 96, 96, 121, 121, 122, 122, 138, 138, 175, 175, 191, 191, 201, 201, 216, 216, 220, 220, 237, 237, 248, 248, 263, 263, 327, 327, 343, 343, 392, 392, 445, 445, 449, 449, 477, 477, 521, 521, 529, 529, 599, 599, 648, 648, 809, 809]}, "(0, 0, ζ)": {"ζ = 0": [0, 0, 0, 45, 47, 55, 59, 60, 64, 67, 73, 76, 91, 102, 102, 112, 113, 113, 116, 132, 133, 152, 159, 167, 183, 183, 200, 201, 212, 226, 228, 237, 244, 252, 253, 269, 294, 303, 329, 345, 360, 368, 387, 392, 392, 428, 436, 467, 484, 491, 508, 508, 525, 551, 560, 625, 667, 733, 795, 809], "ζ = 1/4*": [20, 22, 33, 44, 48, 56, 57, 61, 66, 70, 72, 76, 91, 98, 103, 105, 111, 112, 117, 130, 136, 150, 163, 167, 184, 190, 199, 203, 209, 222, 225, 240, 245, 250, 252, 267, 295, 302, 331, 343, 360, 370, 379, 387, 406, 425, 440, 462, 485, 489, 511, 512, 524, 539, 574, 614, 681, 725, 798, 807], "ζ = 1/2": [35, 35, 39, 39, 51, 51, 63, 63, 74, 74, 77, 77, 85, 85, 100, 100, 109, 109, 124, 124, 146, 146, 167, 167, 189, 189, 204, 204, 210, 210, 232, 232, 247, 247, 261, 261, 298, 298, 338, 338, 364, 364, 382, 382, 418, 418, 451, 451, 486, 486, 516, 516, 526, 526, 594, 594, 705, 705, 803, 803]}}, "density_of_states": {"bin_width_cm-1": 50, "percent_of_modes": [7, 18, 12, 9, 11, 7, 6, 5, 4, 7, 6, 1, 4, 1, 0, 0, 3], "percent_imaginary": "<0.1"}, "mean_frequency_cm-1": null, "zero_point_energy_meV_per_atom": null, "vibrational_entropy_J_per_K_mol_atoms": null, "isochoric_heat_capacity_J_per_K_mol_atoms": null}, "structure": {"cell": {"a": 5.742, "b": 5.26, "c": 11.191, "beta": 119.12}, "sites": [["Ag", "2a", 0, 0, 0], ["Bi", "4e", 0.2071, 0.0449, 0.7182], ["Ta", "2d", 0.5, 0, 0.5], ["O", "4e", 0.1573, 0.1953, 0.4232], ["O", "4e", 0.3015, 0.7636, 0.8653], ["O", "4e", 0.4164, 0.6732, 0.1356]], "relaxed_in": "r²SCAN", "starting_structure": "a calculated one from the Alexandria database"}, "ground_state": {"method": "r²SCAN", "program": "our DFT code", "energy_above_hull_meV_per_atom": 51, "magnetic_order": "none"}, "notes_on_the_results": {"notes": ["There are imaginary modes at 1 of the 8 wavevectors that were calculated. The lowest calculated mode is 25i cm⁻¹ at q = (1/2, 0, 0). It has 44% of its kinetic energy on O, 36% on Bi and 20% on Ta. O moves furthest. So the crystal would distort at 0 K, unless zero-point motion prevents it. Heat can make such a structure stable, which harmonic phonons can't show.", "The optical frequencies at Γ are without the shift of the longitudinal modes, which takes none above the highest.", "The sums over the modes don't count as values, since they need every mode to be real. With every imaginary mode taken as a real one of the same size, the sums over the zone give a mean frequency of 274 cm⁻¹, a zero-point energy of 51.0 meV per atom, and at 298 K an entropy of 28.5 and a heat capacity of 20.8 J/(K·mol of atoms). The lowest gap in the spectrum runs from 746 to 795 cm⁻¹."]}, "run_times": {"this_property": ["Our DFT code, r²SCAN single point, 145 runs: from 7 s (20 atoms, 96 k-points) to 1.8 min (40 atoms, 48 k-points) on 16 vCPUs, summing to 89 min.", "Our DFT code, r²SCAN DFPT permittivity and Born charges with their ground state (20 atoms, 60 k-points, further k-points of its own for the field's response): 18 s on 16 vCPUs (AMD EPYC).", "phonopy, phonon spectrum and thermal properties from given force constants (20 atoms): 5 s on 4 vCPUs (AMD EPYC).", "phonopy, phonon density of states from given force constants (20 atoms): 2 s on 4 vCPUs (AMD EPYC).", "phonopy, phonon dispersion from given force constants (20 atoms): 2 s on 4 vCPUs (AMD EPYC).", "Together these used 24 vCPU-hours."]}}